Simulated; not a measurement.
{"formula": "Sc2Rh5Ge", "space_group": "Pbam", "property": "orbital make-up of the electronic states", "method": {"name": "r²SCAN, with Löwdin's projections of the states", "program": "our DFT code", "known_error": "In our tests on 61 crystals, our DFT code and VASP agreed within 0.05 eV on a centre and 1 point on a share nine times in ten, but another choice of orbitals often changes a share by 10 to 60% of itself, and typically moves a centre by 0.1 eV, or by 0.3 for an early metal's d and 0.7 for a metal's p."}, "notes": ["Our DFT code projects the states on free atoms' orbitals, made orthogonal by Löwdin's method, and our own script averages over energy, so counts and shares are approximate.", "A shell's centre is the mean energy of the middle 80% of its filled states, over all its element's atoms, and its marks are the means around their 10% and 90% points. Its count includes its share of the bonds, so a formally empty shell has one too.", "Energies are from the Fermi level, and states are counted down to −12 eV, or −17 for Sc 3d, Ge 4s and Ge 4p. A shell may have gaps between its marks, so its centre is a mean and needn't be a level. Weight in a distant band can pull a mark far out, and the centre too.", "Densities of states are of both spins, and are converged to about 5%, except beside narrow peaks and in dips. Those at the Fermi level are averaged over about 0.1 eV, so beside a steep edge they take in its tail.", "The rest of the states lies in shells that aren't named, such as most elements' outer s, or in no orbital, as between the atoms. Most metals' empty p shells aren't projected on, so their neighbours' counts and shares take in part of that weight.", "The d shell of Sc is wide enough to take in part of the neighbours' states, so its weight in the filled states and at the Fermi level can be too high."], "structure": {"cell": {"a": 5.448, "b": 10.718, "c": 4.05}, "sites": [["Sc", "4g", 0.1762, 0.1399, 0], ["Rh", "2b", 0, 0, 0.5], ["Rh", "4g", 0.1818, 0.3931, 0], ["Rh", "4h", 0.0727, 0.745, 0.5], ["Ge", "2d", 0, 0.5, 0.5]], "relaxed_in": "r²SCAN", "starting_structure": "a calculated one from the Alexandria database"}, "values": {"filled_shells": {"Sc 3d": {"electrons_per_atom": 1.8, "centre_eV": -2.53, "lower_mark_eV": -4.6, "upper_mark_eV": -0.6}, "Rh 4d": {"electrons_per_atom": 8.4, "centre_eV": -2.44, "lower_mark_eV": -4.3, "upper_mark_eV": -0.7}, "Ge 4s": {"electrons_per_atom": 1.3, "centre_eV": -9.55, "lower_mark_eV": -10.1, "upper_mark_eV": -5.0}, "Ge 4p": {"electrons_per_atom": 2.8, "centre_eV": -3.96, "lower_mark_eV": -5.5, "upper_mark_eV": -1.0}}, "states_at_the_fermi_level_per_eV_per_atom": 0.57, "mean_states_per_eV_per_atom_in_ranges_from_the_fermi_level": {"−1.5 to 0 eV": 1.15, "−0.3 to 0 eV": 0.66, "0 to 0.3 eV": 0.58, "0 to 1.5 eV": 0.28}, "shares_at_the_fermi_level_percent": {"Rh 4d": 73, "Sc 3d": 9, "Ge 4p": 6, "the rest": 12}, "states_at_the_fermi_level_per_eV_per_atom_of_its_element": {"Sc 3d": 0.21, "Rh 4d": 0.66, "Ge 4s": 0.018, "Ge 4p": 0.26}}, "ground_state": {"method": "r²SCAN", "program": "our DFT code", "energy_above_hull_meV_per_atom": 0, "magnetic_order": "none"}, "notes_on_the_results": {"notes": ["Within 1.5 eV of the Fermi level the density of states, per eV and atom and averaged over about 0.1 eV, is highest (1.75) at the lower end of that range. Within 1.5 eV of the Fermi level it is lowest (0.035) at +1.15 eV."]}, "run_times": {"this_property": ["Our DFT code, r²SCAN single point with density of states (16 atoms, 252 k-points, 1,152-point k-mesh for the density of states): 83 s on 16 vCPUs (Intel Xeon)."]}}